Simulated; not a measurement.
{"formula": "Sr(NH3)2Br2", "space_group": "C2/m", "property": "Bader charges", "method": {"name": "r²SCAN+rVV10, with Bader's analysis of the density", "program": "our DFT code", "known_error": "In our tests on over 100 crystals, our DFT code's and VASP's mean charges of an element differed by 0.01 e in the median, and by about 0.3 e at most, in perchlorates, where our DFT code's match a calculation with all the electrons."}, "notes": ["A Bader charge is not an oxidation state: in a salt it's usually smaller, and in an alloy it also counts how the atoms share the space.", "Our own script averages the atoms' charges, and gives any maximum of the density on a bond between two like atoms of a non-metal or metalloid to those atoms.", "The remaining notes are on the crystal's structure and ground state.", "The gap in r²SCAN+rVV10 is typically 20 to 30% too narrow, by our tests."], "structure": {"cell": {"a": 13.46, "b": 4.52, "c": 6.128, "beta": 97.19}, "sites": [["Sr", "2a", 0, 0, 0], ["N", "4i", 0.137, 0, 0.3478], ["H", "4i", 0.2064, 0, 0.2975], ["H", "8j", 0.1342, 0.1786, 0.4483], ["Br", "4i", 0.387, 0, 0.1932]], "relaxed_in": "r²SCAN+rVV10", "starting_structure": "a calculated one from the Alexandria database"}, "values": {"mean_charges_e": {"Sr": 1.61, "N": -1.22, "H": 0.4, "Br": -0.79}, "mean_basin_volumes_Å3": {"Sr": 19.3, "N": 20.4, "H": 4.3, "Br": 45.8}}, "ground_state": {"method": "r²SCAN+rVV10", "program": "our DFT code", "energy_above_hull_meV_per_atom": 0, "magnetic_order": "none"}, "notes_on_the_results": {"notes": ["The basins leave out 4% of the cell, where the density is under 0.001 electrons per bohr³."]}, "run_times": {"this_property": ["Our DFT code, r²SCAN+rVV10 single point with Bader charges (11 atoms, 216 k-points): 5 s on 16 vCPUs (AMD EPYC)."]}}